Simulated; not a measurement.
{"material": "amorphous Si₈₂Mg₁₈ oxynitride with 14% N", "family": "silicate glasses and oxynitrides", "design": {"base": "Si", "second": "Mg", "second_percent": 18, "third": null, "third_percent": 0, "fourth": null, "fourth_percent": 0, "nitrogen": 14}, "nominal_atomic_percent": {"Mg": 6.66, "N": 8.82, "O": 54.16, "Si": 30.36}, "method": "One cell of this glass, which learned potentials quenched from the melt and DFT then relaxed. One cell's values scatter about the glass's. Springs kept the hot anions from pairing. So fast a quench leaves more disorder than a real glass has, and the composition may really crystallise or unmix. VASP then calculated the cells in r²SCAN+rVV10 at one k-point, without spin. A cell counts as relaxed if no force is over 0.15 eV/Å. A learned potential proposes how the ions follow a strain or a field, and directions in which it slides are pinned. That can leave one cell's modulus a fifth too high. The moduli are Voigt's averages, an upper bound. Neighbours are counted within 1.32 times the cation's usual distance to its three nearest anions, and their means are over the cations. The mean bond length averages each kind of bond's median. The formation energy is from the elements' crystals and molecules, whose runs had their own cutoff and k-meshes, with no correction. The electrons' responses are plain r²SCAN's. The spectrum is of independent electrons on a finer mesh, with the empty bands raised by HSE06's shift. Tauc's line is fitted where α is 30,000 to 200,000 per cm, and no gap is given where it ends well below the cells' lowest transitions. The index is at 633 nm, from ε∞ in a finite field, with that spectrum's dispersion.", "check_against_measurements": {"summary": "Against measurements on dense films and bulk glasses of oxides and oxynitrides, this method's mean error, and its root-mean-square error in a change, were: density 1% low and 5% (45 cases); Young's modulus 18% low and 21% (29 cases); index 1% high and 3% (34 cases); dielectric constant κ 3% low and 37% (76 cases); Tauc gap 13% low and 23% (31 cases, and 1 with no value). Over amorphous materials of all sorts, they were 1% high and 2% for 50 bond lengths, and 1% high and 13% for 53 coordination numbers. No formation energy or thermal conductivity was compared.", "properties": {"density": {"bar": "met", "least_change_taken_as_resolved": "12%"}, "Young's modulus": {"bar": "missed, with an error in a change of 21% (23% among films), against a bar of 11% and 64% for predicting no change", "least_change_taken_as_resolved": "26%"}, "refractive index": {"bar": "missed, with an error in a change of 4.1% among films, against a bar of 3.5% and 19% for predicting no change", "least_change_taken_as_resolved": "7%"}, "dielectric constant κ": {"bar": "missed, with an error in a change of 37% (45% among films), against a bar of 15% and 90% for predicting no change", "least_change_taken_as_resolved": "45%"}, "Tauc gap": {"bar": "missed, with an error in a change of 23%, against a bar of 9% and 39% for predicting no change", "least_change_taken_as_resolved": "26%"}, "mean bond length": {"bar": "missed, with an error in a change of 2.7% among films, against a bar of 2% and 22% for predicting no change", "least_change_taken_as_resolved": "4%"}, "mean coordination number": {"bar": "missed, with an error in a change of 13% (15% among films), against a bar of 10% and 69% for predicting no change", "least_change_taken_as_resolved": "17%"}}}, "atoms_in_the_cell": {"Mg": 7, "N": 8, "O": 53, "Si": 29}, "density_g_per_cm3": 2.458, "youngs_modulus_gpa": 77.371, "mean_coordination": 4.056, "mean_bond_length_angstrom": 1.714, "formation_energy_ev_per_atom": -2.652, "static_dielectric_constant": 5.186, "refractive_index": 1.566, "tauc_gap_ev": 5.704, "bulk_modulus_gpa": 36.461, "shear_modulus_gpa": 33.747, "electronic_dielectric_constant": 2.416, "hse06_gap_between_levels_at_gamma_ev": 4.472, "failures": [], "structure_from_the_learned_potential": {"cubic_cell_side_angstrom": 10.989, "positions_angstrom": {"Mg": [[1.021, 10.914, 3.881], [6.86, 5.146, 2.309], [0.544, 3.204, 8.149], [10.913, 2.701, 2.427], [6.367, 4.851, 5.27], [6.084, 0.183, 8.038], [10.03, 4.42, 6.015]], "N": [[4.01, 4.899, 9.904], [4.189, 0.245, 7.418], [10.58, 5.52, 4.405], [10.735, 7.167, 1.049], [1.533, 3.862, 9.709], [9.343, 2.971, 8.856], [3.837, 7.947, 3.401], [7.859, 5.629, 4.128]], "O": [[9.631, 5.292, 10.351], [5.668, 4.144, 0.965], [5.277, 9.447, 8.868], [5.038, 10.178, 2.243], [2.196, 8.361, 1.165], [8.236, 5.649, 8.219], [5.447, 1.767, 5.72], [5.047, 2.347, 10.125], [1.834, 6.487, 10.368], [3.517, 8.349, 7.106], [2.536, 5.905, 7.918], [2.496, 9.845, 8.955], [9.331, 9.538, 6.172], [2.003, 4.31, 4.458], [7.529, 9.139, 10.244], [6.896, 10.616, 6.218], [4.735, 10.304, 4.791], [6.245, 6.922, 9.282], [7.363, 10.795, 1.249], [6.296, 4.21, 8.879], [1.651, 6.679, 3.086], [2.56, 9.918, 3.294], [0.492, 8.786, 10.143], [2.845, 2.061, 5.683], [8.931, 5.38, 1.851], [8.921, 0.444, 10.274], [8.227, 3.427, 6.329], [7.545, 2.547, 0.017], [1.018, 1.901, 3.809], [8.911, 8.005, 3.036], [9.581, 9.565, 1.062], [0.484, 3.024, 6.227], [0.588, 10.78, 5.674], [9.312, 3.34, 3.318], [4.176, 2.993, 7.73], [10.913, 10.422, 8.19], [10.628, 4.963, 7.805], [4.349, 6.246, 1.386], [0.41, 8.983, 2.953], [5.183, 5.306, 3.673], [7.286, 8.246, 5.049], [0.336, 4.476, 1.22], [6.771, 0.554, 3.721], [1.853, 6.734, 5.587], [1.005, 8.077, 7.667], [5.934, 5.811, 6.823], [9.438, 1.058, 6.803], [7.43, 1.535, 8.413], [7.437, 8.647, 7.711], [0.878, 2.079, 0.84], [6.403, 7.28, 2.687], [2.901, 3.929, 1.119], [5.625, 1.672, 1.656]], "Si": [[8.391, 10.172, 0.191], [0.976, 9.312, 8.712], [1.127, 7.696, 0.164], [10.142, 8.403, 2.077], [4.802, 3.619, 9.082], [2.256, 7.249, 7.041], [6.603, 8.464, 9.087], [9.442, 4.787, 8.845], [6.618, 5.682, 8.226], [5.937, 0.351, 5.084], [6.211, 0.279, 2.22], [1.247, 5.781, 4.38], [8.376, 1.888, 9.79], [7.672, 7.286, 3.783], [10.196, 5.585, 0.834], [1.554, 2.826, 5.028], [2.39, 5.29, 9.409], [8.587, 2.294, 7.363], [9.304, 4.932, 3.505], [5.98, 2.621, 0.429], [4.148, 9.587, 3.466], [4.135, 4.848, 0.625], [1.457, 3.473, 0.366], [4.046, 1.726, 6.677], [3.787, 9.718, 7.989], [10.383, 10.709, 6.661], [2.091, 8.25, 2.802], [7.786, 9.193, 6.242], [4.816, 6.685, 2.91]]}}, "structure_relaxed_by_dft": {"cubic_cell_side_angstrom": 10.953, "positions_angstrom": {"Mg": [[1.011, 10.871, 3.843], [6.826, 5.128, 2.31], [0.562, 3.202, 8.103], [10.84, 2.682, 2.411], [6.34, 4.84, 5.274], [6.049, 0.197, 8.055], [10.008, 4.427, 5.988]], "N": [[3.997, 4.88, 9.88], [4.165, 0.254, 7.406], [10.558, 5.493, 4.351], [10.695, 7.138, 1.059], [1.521, 3.844, 9.683], [9.327, 2.971, 8.808], [3.82, 7.93, 3.405], [7.832, 5.614, 4.133]], "O": [[9.608, 5.275, 10.313], [5.648, 4.135, 0.963], [5.258, 9.408, 8.845], [5.055, 10.131, 2.241], [2.183, 8.358, 1.145], [8.219, 5.643, 8.182], [5.451, 1.779, 5.727], [5.043, 2.32, 10.087], [1.822, 6.46, 10.337], [3.509, 8.32, 7.072], [2.536, 5.879, 7.887], [2.474, 9.8, 8.931], [9.294, 9.501, 6.126], [2.008, 4.285, 4.419], [7.515, 9.125, 10.226], [6.863, 10.577, 6.238], [4.711, 10.297, 4.783], [6.238, 6.888, 9.294], [7.376, 10.804, 1.249], [6.285, 4.188, 8.851], [1.676, 6.647, 3.045], [2.558, 9.908, 3.255], [0.456, 8.741, 10.096], [2.852, 2.046, 5.628], [8.881, 5.363, 1.844], [8.927, 0.451, 10.235], [8.197, 3.439, 6.301], [7.537, 2.547, 0.021], [0.999, 1.886, 3.774], [8.87, 7.985, 3.043], [9.574, 9.547, 1.082], [0.486, 3.017, 6.19], [0.603, 10.738, 5.646], [9.245, 3.314, 3.303], [4.143, 3.001, 7.703], [10.858, 10.388, 8.151], [10.62, 4.965, 7.767], [4.302, 6.225, 1.393], [0.415, 8.94, 2.973], [5.158, 5.28, 3.673], [7.213, 8.233, 5.032], [0.323, 4.445, 1.225], [6.78, 0.547, 3.734], [1.856, 6.696, 5.551], [0.997, 8.046, 7.621], [5.9, 5.815, 6.816], [9.397, 1.055, 6.747], [7.414, 1.529, 8.387], [7.426, 8.587, 7.7], [0.842, 2.044, 0.834], [6.372, 7.253, 2.672], [2.884, 3.889, 1.122], [5.616, 1.675, 1.671]], "Si": [[8.394, 10.153, 0.196], [0.953, 9.276, 8.674], [1.112, 7.672, 0.159], [10.107, 8.37, 2.091], [4.786, 3.606, 9.054], [2.254, 7.218, 7.003], [6.587, 8.432, 9.077], [9.43, 4.785, 8.803], [6.601, 5.67, 8.212], [5.928, 0.357, 5.093], [6.216, 0.283, 2.229], [1.256, 5.755, 4.335], [8.374, 1.892, 9.756], [7.628, 7.263, 3.782], [10.154, 5.562, 0.838], [1.552, 2.806, 4.989], [2.379, 5.267, 9.378], [8.56, 2.292, 7.323], [9.258, 4.909, 3.492], [5.968, 2.611, 0.432], [4.139, 9.567, 3.459], [4.108, 4.826, 0.632], [1.441, 3.436, 0.366], [4.029, 1.728, 6.655], [3.77, 9.686, 7.965], [10.343, 10.671, 6.618], [2.093, 8.233, 2.784], [7.749, 9.154, 6.234], [4.786, 6.659, 2.912]]}}, "run_times": ["melt and quench on the learned potential PET-MAD-S 1.6 (with VASP's single points, to correct its pressure), 6 runs (95 to 105 atoms): 6,697 to 7,212 s each on 4 vCPUs (AMD EPYC).", "r²SCAN+rVV10 relaxation in VASP, 6 runs (95 to 105 atoms): 218 to 471 s each on 16 vCPUs (AMD EPYC, Intel Xeon).", "r²SCAN response to a field in VASP, 4 runs (95 to 103 atoms): 877 to 2,992 s each on 16 vCPUs (AMD EPYC).", "r²SCAN response to a field in VASP (again, by damped steps, as the Born charges had missed their sum rule) (97 atoms): 1,327 s on 16 vCPUs (AMD EPYC).", "r²SCAN+rVV10 force constants in VASP, 4 runs (95 to 103 atoms): 429 to 968 s each on 16 vCPUs (AMD EPYC, Intel Xeon).", "r²SCAN+rVV10 elastic constants in VASP, 6 runs (95 to 105 atoms): 635 to 1,050 s each on 16 vCPUs (AMD EPYC, Intel Xeon).", "HSE06 levels in VASP, 4 runs (95 to 103 atoms): 118 to 178 s each on 16 vCPUs (AMD EPYC).", "r²SCAN optical spectrum in VASP, 4 runs (95 to 103 atoms): 334 to 599 s each on 16 vCPUs (AMD EPYC, Intel Xeon)."]}